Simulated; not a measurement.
{"formula": "La2Zr2O7", "space_group": "C2/m", "property": "electric field gradients and quadrupole couplings", "method": {"name": "r²SCAN", "program": "dft", "known_error": "In our tests on 74 crystals, 83 quadrupole couplings of various elements lay typically 10% from the measured ones, and within 25% four times in five, though small ones can be far off."}, "notes": ["The gradients are for atoms at rest. Vzz is the tensor's principal value of largest size. A coupling is the size of eQVzz/h, for the isotope's tabulated quadrupole moment Q (Stone, IAEA, INDC(NDS)-0833, 2021). A site's number counts its element's sites in the structure's order.", "The remaining notes are on the crystal's structure and ground state.", "The gap in r²SCAN is typically 20 to 30% too narrow, by our tests."], "structure": {"cell": {"a": 7.189, "b": 10.04, "c": 5.651, "beta": 100.51}, "sites": [["La", "4g", 0, 0.3072, 0], ["Zr", "4i", 0.2531, 0, 0.4023], ["O", "2c", 0, 0, 0.5], ["O", "4i", 0.4412, 0, 0.7195], ["O", "8j", 0.2327, 0.1642, 0.2057]], "relaxed_in": "r²SCAN", "starting_structure": "a calculated one from the Alexandria database"}, "values": {"sites": {"La": {"Vzz_1e21_V_per_m2": -11.4, "asymmetry": 0.69, "Vzz_axis": "along a", "isotope": "139La", "quadrupole_coupling_size_MHz": 56.8, "highest_NQR_line_MHz": 11.5}, "Zr": {"Vzz_1e21_V_per_m2": -2.21, "asymmetry": 0.6, "isotope": "91Zr", "quadrupole_coupling_size_MHz": 9.39, "highest_NQR_line_MHz": 2.65}, "O1": {"Vzz_1e21_V_per_m2": -0.96, "asymmetry": 0.76, "isotope": "17O", "quadrupole_coupling_size_MHz": 0.597, "highest_NQR_line_MHz": 0.164}, "O2": {"Vzz_1e21_V_per_m2": 0.44, "asymmetry": 0.64, "isotope": "17O", "quadrupole_coupling_size_MHz": 0.273, "highest_NQR_line_MHz": 0.077}, "O3": {"Vzz_1e21_V_per_m2": 1.46, "asymmetry": 0.69, "isotope": "17O", "quadrupole_coupling_size_MHz": 0.905, "highest_NQR_line_MHz": 0.252}}}, "ground_state": {"method": "r²SCAN", "program": "dft", "energy_above_hull_meV_per_atom": 156, "magnetic_order": "none"}, "notes_on_the_results": {"notes": ["The remaining notes are on the crystal's structure and ground state.", "The crystal lies 156 meV per atom above another structure of this formula, a measured one (COD 2002248) in space group Fd-3m."]}, "run_times": {"this_property": ["r²SCAN single point with electric field gradients (11 atoms, 216 k-points): 9 s on 4 vCPUs (AMD EPYC)."]}}